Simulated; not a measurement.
{"formula": "Te0.75Se0.25O3", "space_group": "R-3c", "property": "random alloy", "of": {"alloy": "Te1-xSexO3", "x": 0.25}, "method": {"name": "r²SCAN on a special quasirandom cell of 128 atoms, at 0 K and without the entropy of mixing; the gap is HSE06's without spin–orbit coupling, self-consistent on one k-point, plus what a dense mesh adds in the end members, and with degenerate band edges averaged", "program": "The DFT code, and icet 4.0 for the arrangement", "known_error": "In our tests on 150 semiconductors to which it gave 1 to 4 eV, HSE06 missed the measured gap by 0.3 eV on average, and was up to about 1 eV too narrow in ionic ones; in 15 alloys, mostly of tetrahedral semiconductors, its bowing was 0.2 eV off on average."}, "notes": ["A point with no name holds a band edge of an end member, and in the alloy may lie on a valley's slope.", "The distances are means over each shared site's 6 nearest atoms.", "Coordinates of k are in the reciprocal axes of the conventional cell."], "caution": "Some of these results are doubtful; see the notes after them.", "structure": {"cell": {"a": 4.868, "c": 12.876}, "sites": [[{"Te": 0.75, "Se": 0.25}, "6b", 0, 0, 0], ["O", "18e", 0.3612, 0, 0.25]], "relaxed_in": "r²SCAN", "starting_structure": "one between the relaxed TeO3 and SeO3, both begun in the structure of TeO3, which is a measured one from the Crystallography Open Database"}, "values": {"band_gap_eV": 2.54, "band_gap_with_spin_orbit_eV": 2.54, "gap_type": null, "valence_top_at": "Γ", "conduction_bottom_at": "Γ", "gaps_to_the_conduction_edge_at_other_points_eV": {"near k = (0.11, 0, 0.22)": 2.76}, "bowing_at_this_x_eV": 1.26, "end_members_gaps_in_this_structure_eV": {"TeO3": 2.93, "SeO3": 2.25}, "mixing_energy_meV_per_atom": 14.6, "interaction_parameter_eV_per_shared_site": 0.312, "formation_energy_eV_per_atom": -0.73, "density_g_per_cm3": 6.16, "volume_Å3_per_atom": 11.01, "volume_above_vegards_law_percent": 0.0, "mean_nearest_neighbour_distances_Å": {"Te–O": 1.92, "Se–O": 1.82}}, "ground_state": {"method": "r²SCAN", "program": "dft", "energy_above_hull_meV_per_atom": 102}, "notes_on_the_results": {"notes": ["The direct and indirect gaps are too close to tell which is the smaller.", "Among measured and predicted phases the hull is of TeO3 (R-3c), SeO2 (P4_2/mbc) and solid O2 (C2/m), and lies 87 meV per atom below the end members in this structure, from which the mixing energy is taken.", "The structure is the supercell's average, in TeO3's symmetry, and the atoms lie up to 0.13 Å from its sites. A learned potential took the relaxation's first steps, and DFT finished it.", "The formation energy is relative to trigonal Se, trigonal Te and O₂ molecules."]}, "run_times": {"this_property": ["r²SCAN single point, 3 runs (8 atoms): from 5 s (432 k-points) to 9 s (100 k-points, spin-polarised) on 4 vCPUs, summing to 19 s.", "r²SCAN relaxation (8 atoms, 100 k-points, 8 steps): 6 s on 4 vCPUs (Intel Xeon 6975P-C).", "r²SCAN single point with band energies, 2 runs (8 atoms, 100 k-points): 5 s (bands at 102 k-points) and 5 s (bands at 14 k-points) on 4 vCPUs (Intel Xeon).", "r²SCAN+SOC single point with band energies (8 atoms, 4×4×4 k-mesh, bands at 10 k-points): 6 s on 4 vCPUs (AMD EPYC 9R45).", "The learned potential PET-MAD, first guess at the structure, which DFT may not use (8 atoms): 14 s on 4 vCPUs (AMD EPYC).", "r²SCAN single point, 4 runs (8 atoms): from 7 s (5×5×5 k-mesh, spin-polarised) to 8 s (128 k-points) on 4 vCPUs (Intel Xeon), summing to 30 s.", "r²SCAN relaxation (8 atoms, 5×5×5 k-mesh, 6 steps): 13 s on 4 vCPUs (Intel Xeon).", "r²SCAN relaxation (128 atoms, 2×2×2 k-mesh, 6 steps): 2.0 min on 16 vCPUs (Intel Xeon).", "r²SCAN single point with band energies, 4 runs (8 atoms): from 4 s (16 k-points, bands at 4 k-points) to 9 s (5×5×5 k-mesh, bands at 102 k-points) on 4 vCPUs (Intel Xeon), summing to 23 s.", "r²SCAN single point with band energies (128 atoms, 1 k-point, bands at 8 k-points): 55 s on 16 vCPUs (Intel Xeon).", "The learned potential PET-MAD, relaxations of the shaken end members, with the choice of their supercell (128 atoms): 28 s on 4 vCPUs (Intel Xeon).", "HSE06 single point with band energies, 4 runs (8 atoms, bands at 4 k-points): from 11 s (16 k-points) to 30 s (6×6×6 k-mesh) on 16 vCPUs (Intel Xeon), summing to 73 s.", "icet and the learned potential PET-MAD, search for a special quasirandom structure, and its relaxation to start DFT from (128 atoms): 62 s on 4 vCPUs (AMD EPYC).", "r²SCAN+SOC single point with band energies, 2 runs (8 atoms, 16 k-points, bands at 4 k-points): 9 to 11 s each on 4 vCPUs (Intel Xeon).", "HSE06 single point with unfolded bands (128 atoms, 1 k-point, bands at 4 k-points): 50 min on 16 vCPUs (Intel Xeon).", "Together these used 15 vCPU-hours.", "Of these, the runs added for a random alloy's supercell (methods run: r²SCAN, a learned potential, HSE06, r²SCAN+SOC) used 15 vCPU-hours.", "A calculation may also rest on runs that weren't added for it.", "Its runs, timed or not, include those on its pure end members."]}}